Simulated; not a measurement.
{"formula": "La2NiAuC", "space_group": "P4/mmm", "property": "Mössbauer parameters", "of": {"nucleus": "197Au"}, "method": {"name": "r²SCAN", "program": "dft", "known_error": "Those of linear gold(I) were 11 to 38% too small, and those of square-planar gold(III) up to 1.9 mm/s off, most of all where the measured one is near zero."}, "notes": ["Spin–orbit coupling is left out, which can move the gradients at and beside Au. In our tests it moved some heavy elements' by next to nothing, and Bi's in Bi₂Se₃ by over half.", "The line was fitted to shifts from −1.47 to +2.45 mm/s, so one outside that range may be further off."], "values": {"sites": {"Au": {"isomer_shift_mm_per_s": null, "quadrupole_splitting_mm_per_s": -0.49, "Vzz_1e21_V_per_m2": -4.64, "asymmetry": 0, "Vzz_axis": "along c"}}}, "structure": {"cell": {"a": 5.382, "c": 3.652}, "sites": [["La", "2e", 0, 0.5, 0.5], ["Ni", "1a", 0, 0, 0], ["Au", "1c", 0.5, 0.5, 0], ["C", "1b", 0, 0, 0.5]], "relaxed_in": "r²SCAN", "starting_structure": "a calculated one from the Alexandria database"}, "ground_state": {"method": "r²SCAN", "program": "dft", "energy_above_hull_meV_per_atom": 38, "magnetic_order": "none"}, "notes_on_the_results": {"notes": ["The parameters are for atoms at rest. Velocities are for the γ ray of 77.3 keV. The splitting has the sign of eQVzz, for the ground level's tabulated quadrupole moment Q of +547 mb (Stone, IAEA, INDC(NDS)-0833, 2021).", "At Au the isomer shift comes out as +7.12 mm/s.", "By Löwdin's projections in the DFT code, Au's d orbitals hold 9.61 electrons, and dxy + dx²−y² − (dxz + dyz)/2 − dz² is +0.01, with z along the axis of Vzz. These counts move charge from anions to cations, so they compare only between sites with like neighbours, and to about 0.03 electron. A positive imbalance makes Vzz more positive, but uneven p orbitals, which aren't counted, often outweigh it.", "The isomer shift is against a source in Pt, from the density at the nucleus by a straight line that is fitted to the measured shifts of 12 sites. It misses those by nearly a fifth of their range, so the shift isn't given as a value."]}, "run_times": {"this_property": ["r²SCAN single point with electric field gradients (5 atoms, 3,630 k-points): 25 s on 4 vCPUs (Intel Xeon).", "r²SCAN single point with electric field gradients on a coarser k-mesh as a check (5 atoms, 1,764 k-points): 46 s on 4 vCPUs (Intel Xeon).", "r²SCAN single point (5 atoms, 882 k-points): 24 s on 4 vCPUs (Intel Xeon).", "Together these used 6.3 vCPU-minutes."]}}